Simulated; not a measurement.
{"formula": "Sr2RhSbO6", "space_group": "P2_1/c", "property": "surface energy and band edges", "of": {"face": "(0 0 1)", "terminations": ["Sr2O2, with 2 O at 1.70 Å beneath it as cut", "2 O, with RhSb at 0.29 Å beneath it as cut"]}, "method": {"name": "r²SCAN on a slab, with HSE06 for the band edges that are marked so", "program": "dft", "known_error": "In our tests on ten faces, ionisation energies were on average 0.4 eV off in HSE06 and 0.8 in r²SCAN, and up to 1.1 and 1.7 too low (MgO), and seven faces' affinities 0.3 and 0.4 eV off on average, and up to 0.9 and 1.2; the surface energy is untested."}, "notes": ["The band edges are the crystal's own, and leave out the face's states in the gap, which either side may hold.", "The cut breaks 18.9 Sr–O (2.49 to 2.80 Å), 3.2 Rh–O (2.06 Å) and 3.2 Sb–O (1.99 Å) bonds per nm², for the two new faces together.", "The slab's two sides differ, so its energy and stress are their means, and any pair of numbers is in the order of the terminations.", "The slab is bare and stoichiometric. A learned potential (PET-OMat) chose its cut and starting positions, from which r²SCAN relaxed it, with its middle held. A reconstruction may have been missed.", "The values leave out spin–orbit coupling."], "caution": "Some of these results are doubtful; see the notes after them.", "values": {"mean_surface_energy_J_per_m2": 1.37, "ionisation_energy_eV": [2.73, 5.35], "electron_affinity_eV": [1.9, 4.52], "ionisation_energy_hse06_eV": [3.78, 5.95], "electron_affinity_hse06_eV": [1.75, 3.92], "empty_surface_states_below_conduction_bottom_eV": 0.58, "mean_tensile_surface_stress_averaged_over_directions_N_per_m": 2.3, "outer_atoms_move_out_from_slab_middle_A": [{"O": 0.05, "Sr": -0.13}, {"O": -0.09}]}, "structure": {"cell": {"a": 5.649, "b": 5.61, "c": 9.743, "beta": 125.35}, "sites": [["Sr", "4e", 0.2438, 0.0292, 0.7491], ["Rh", "2a", 0, 0, 0], ["Sb", "2d", 0.5, 0, 0.5], ["O", "4e", 0.1867, 0.2125, 0.464], ["O", "4e", 0.253, 0.7211, 0.464], ["O", "4e", 0.3238, 0.0086, 0.255]], "relaxed_in": "r²SCAN", "starting_structure": "a calculated one from the Alexandria database", "slab": {"atoms": 60, "thickness_A": 23.8, "surface_cell": {"a": 5.61, "b": 5.65, "gamma": 90.0}}}, "ground_state": {"method": "r²SCAN", "program": "dft", "energy_above_hull_meV_per_atom": 19, "magnetic_order": "none"}, "notes_on_the_results": {"notes": ["The slab has a gap of at most 0.3 eV, because its faces have states of their own or charge passes between them. Moments or a larger reconstruction could widen the gap and lower the energy.", "The band edges in HSE06 rest on its gap for the crystal, of 2.03 eV. In our tests on eight semiconductors of Ru or Ir, HSE06's gaps were 0.3 eV wider than measured on average, and r²SCAN's were the nearer in six.", "HSE06 changes the step in potential across the face by 0.4 eV, far more than usual, so its band edges are less sure.", "The remaining notes are on the crystal's structure and ground state.", "In our tests on compounds of Rh, Ir, Pd, Pt or Au with oxygen or a halogen, so narrow a gap in r²SCAN was typically 45 to 65% narrower than HSE06's, which may itself be too wide."]}, "run_times": {"this_property": ["The learned potential PET-OMat, first guess at the structure, which DFT may not use (20 atoms): 14 s on 4 vCPUs (AMD EPYC).", "The learned potential PET-OMat, screening and relaxations of candidate slabs, 4 runs (at most 128 atoms): from 89 s (1 face) to 9.1 min (14 faces) on 16 vCPUs (AMD EPYC), summing to 15 min.", "r²SCAN single point, 11 runs: from 8 s (20 atoms, 120 k-points) to 81 s (60 atoms, 25 k-points, cell with vacuum) on 16 vCPUs, summing to 7.0 min.", "r²SCAN single point, 2 runs (40 atoms, 9 k-points, cell with vacuum): 63 to 69 s each on 4 vCPUs (Intel Xeon).", "r²SCAN relaxation in a fixed cell, 6 runs (cell with vacuum): from 40 s (60 atoms, 12 k-points, 6 steps) to 96 s (60 atoms, 16 k-points, 5 steps) on 16 vCPUs (Intel Xeon), summing to 7.3 min.", "r²SCAN single point with band energies, 3 runs (60 atoms, cell with vacuum): from 1.8 min (20 k-points, bands at 22 k-points) to 3.3 min (25 k-points, bands at 38 k-points) on 16 vCPUs (Intel Xeon), summing to 7.5 min.", "r²SCAN single point with band energies, 2 runs (20 atoms, bands at 1 k-point): 13 s (75 k-points) and 15 s (80 k-points) on 4 vCPUs (Intel Xeon).", "HSE06 single point with band energies (20 atoms, 75 k-points, bands at 1 k-point): 40 s on 16 vCPUs (Intel Xeon).", "HSE06 single point, 3 runs (40 atoms, 9 k-points, cell with vacuum): 77 s to 4.7 min each on 16 vCPUs (Intel Xeon), summing to 7.6 min.", "Together these used 12 vCPU-hours.", "These runs were for 3 cuts of its faces together."]}}